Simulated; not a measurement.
{"formula": "TiV5W2", "space_group": "I4/mmm", "property": "relaxed structure and formation energy", "method": {"name": "r²SCAN", "program": "dft", "known_error": "On magnetic metals in our tests, it missed measured formation enthalpies by 0.08 eV per atom and volumes by 2% on average. Its competing phases and elements may have used any of our builds. Put on one zero, their energies agreed within 0.13 meV per atom in nine of ten, but about one magnetic run in fifty ended in another state."}, "notes": ["A learned potential took the relaxation's first steps, and DFT finished it. No distortion of lower symmetry was looked for, except any that an order of spins or orbitals brings, so the crystal may be unstable against one.", "The values with spin–orbit coupling rest on a further run, with no atom moved and the spins started along c. All the others leave it out.", "The hull is built from a list of measured and predicted phases of these elements, in the same method. Most of those were relaxed by a learned potential and then loosely by DFT, which in a few left the potential's cell as it was.", "In our tests the cohesive energies of 22 transition metals missed by 0.4 eV per atom on average, and a compound carries its elements' errors in proportion.", "The states at the Fermi level are averaged over about 0.1 eV.", "A label such as V1 counts that element's sites, in the structure's order.", "The formation energy is relative to ω-Ti (lower in r²SCAN than its usual form), bcc V and bcc W.", "Our list of phases has no other structure of this formula, so none was compared.", "r²SCAN can give a metal moments that are too large, or that the real one lacks, and can choose the wrong order."], "values": {"formation_energy_eV_per_atom": -0.012, "energy_above_hull_meV_per_atom": 38, "cohesive_energy_eV_per_atom": 5.51, "band_gap_eV": 0.0, "states_at_fermi_level_per_eV_per_atom": 1.19, "unenhanced_sommerfeld_coefficient_mJ_per_K2_per_mol_of_atoms": 2.8, "density_g_per_cm3": 9.69, "volume_Å3_per_atom": 14.36, "magnetic_order": "ferrimagnetic", "kind_of_order_is_decided_in_this_method": true, "net_moment_μB_per_formula_unit": 2.44, "formation_energy_with_spin_orbit_eV_per_atom": -0.007, "band_gap_with_spin_orbit_eV": 0.0, "states_at_fermi_level_with_spin_orbit_per_eV_per_atom": 1.16, "dimensions_of_bonding": 3, "is_polar": false, "nearest_neighbours_Å": {"Ti–V": 2.65, "V–V": 2.65, "V–W": 2.65}, "neighbours": {"Ti": "10 V (8 at 2.65 and 2 at 3.06 Å) and 4 W at 3.06 Å", "V1": "8 V at 2.65 Å, 4 W at 3.06 Å and 2 Ti at 3.06 Å", "V2": "8 V (2 at 2.65 and 6 at 3.06 Å), 2 Ti at 2.65 Å and 4 W at 2.65 Å", "W": "10 V (8 at 2.65 and 2 at 3.06 Å), 2 Ti at 3.06 Å and 2 W at 3.06 Å"}, "lowest_mixture_of_other_formulas": [{"formula": "TiV2", "space_group": "I4/mmm", "share_of_atoms": 0.375, "formation_energy_eV_per_atom": -0.016, "structure_is_from": "Alexandria"}, {"formula": "V2W", "space_group": "P-3m1", "share_of_atoms": 0.375, "formation_energy_eV_per_atom": -0.06, "structure_is_from": "Alexandria"}, {"formula": "VW", "space_group": "Imma", "share_of_atoms": 0.25, "formation_energy_eV_per_atom": -0.083, "structure_is_from": "OQMD"}], "energy_above_that_mixture_meV_per_atom": 38}, "structure": {"cell": {"a": 6.124, "c": 6.127}, "sites": [["Ti", "2a", 0, 0, 0], ["V", "2b", 0, 0, 0.5], ["V", "8f", 0.25, 0.25, 0.25], ["W", "4c", 0, 0.5, 0]], "relaxed_in": "r²SCAN", "before_relaxation": {"source": "a calculated one from the Alexandria database", "space_group": "I4/mmm", "cell": {"a": 6.154, "c": 6.148}, "sites": [["Ti", "2a", 0, 0, 0], ["V", "2b", 0, 0, 0.5], ["V", "8f", 0.25, 0.25, 0.25], ["W", "4c", 0, 0.5, 0]]}}, "run_times": {"relaxation_and_ground_state": ["The learned potential PET-OMat, first guess at the structure, which DFT may not use (8 atoms): 9 s on 4 vCPUs (Intel Xeon).", "r²SCAN single point, 20 runs: from 8 s (8 atoms, 72 k-points, spin-polarised) to 1.9 min (16 atoms, 128 k-points, spin-polarised, light settings) on 4 vCPUs, summing to 15 min.", "r²SCAN relaxation, 2 runs (8 atoms, spin-polarised): 8 s (7×7×7 k-mesh, 5 steps) and 11 s (768 k-points, 4 steps) on 16 vCPUs (AMD EPYC).", "r²SCAN single point, 2 runs (16 atoms, 128 k-points, spin-polarised, light settings): 14 to 19 min each on 4 vCPUs (Intel Xeon).", "r²SCAN single point with band energies (8 atoms, 768 k-points, bands at 197 k-points, spin-polarised): 19 s on 16 vCPUs (AMD EPYC).", "r²SCAN single point with density of states (8 atoms, 192 k-points, 1,536-point k-mesh for the density of states, spin-polarised): 6 s on 16 vCPUs (AMD EPYC).", "r²SCAN+SOC single point with density of states (8 atoms, 192 k-points, 1,536-point k-mesh for the density of states): 20 s on 16 vCPUs (AMD EPYC).", "Together these used 3.5 vCPU-hours."]}}